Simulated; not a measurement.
{"series": "dissociative adsorption, as the face changes (reaction: PH₃(g) → PH₂* + H*; crystal: Si; cover of the other sites: H; site's atoms: Ge and Ge)", "what_changes": "the face", "about": "These values are gathered from the members' own records, and the series may have further members that aren't given here. A pair of members is compared in the methods that have both. The methods disagree on it if two put it in opposite orders, each by more than any stated margin, and it's otherwise too close to tell if one is within that margin. Signs are counted likewise. A percentage is null where the mean size is within the margin. Agreement between methods doesn't show that they're right.", "quantities": [{"quantity": "the barrier from the lowest earlier minimum on the surface to the saddle, in eV", "methods_and_checks": [{"for": ["(001)-2×1 with rebonded SB steps, at two neighbouring rebonded atoms at a step's foot (bare Ge and bare Ge)"], "about": "Plane-wave PAW DFT on slabs in the DFT code, with no zero-point terms. A learned potential proposed the structures, r²SCAN+rVV10 converged them, and any other method is a single point on those. This sort of step missed our check against measurements. Against 3 measured activation energies of hydrides' and HCl's sticking on Si(001) and Ge(001), with zero-point terms added and the lowest of our mechanisms for each, r²SCAN+rVV10 was off by 0.33 eV on average (98% of their mean size), and too low in each. On the same structures the error was 0.26 eV (77%) in HSE06-D3(BJ), 0.21 eV (62%) in rev-vdW-DF2, 0.19 eV (57%) in RPBE. An apparent activation energy of sticking is only a rough measure of the saddle's energy from the gas. RPBE has no dispersion term, so can put a state that dispersion binds, as it does a large adsorbed molecule, far too high. The methods' agreement is therefore also counted without it."}, {"for": ["(001)-2×1, at the two atoms of one dimer (bare Ge and bare Ge)", "(110), at two bonded surface atoms (bare Ge and bare Ge)"], "about": "Plane-wave PAW DFT on slabs in the DFT code, with no zero-point terms. A learned potential proposed the structures, r²SCAN+rVV10 converged them, and any other method is a single point on those. This sort of step missed our check against measurements. Against 3 measured activation energies of hydrides' and HCl's sticking on Si(001) and Ge(001), with zero-point terms added and the lowest of our mechanisms for each, r²SCAN+rVV10 was off by 0.33 eV on average (98% of their mean size), and too low in each. On the same structures the error was 0.26 eV (77%) in HSE06-D3(BJ), 0.21 eV (62%) in rev-vdW-DF2, 0.19 eV (57%) in RPBE. An apparent activation energy of sticking is only a rough measure of the saddle's energy from the gas. RPBE has no dispersion term, so can put a state that dispersion binds, as it does a large adsorbed molecule, far too high. The methods' agreement is therefore also counted without it. A value “on a cluster” is a hybrid's on the slab, corrected to the named method on a cluster that is cut from it, and so isn't independent of that hybrid's."}], "members": [{"member": "(001)-2×1 with rebonded SB steps, at two neighbouring rebonded atoms at a step's foot (bare Ge and bare Ge)", "r²SCAN+rVV10": 0.21, "HSE06-D3(BJ)": 0.26, "rev-vdW-DF2": 0.28, "RPBE": 0.29}, {"member": "(001)-2×1, at the two atoms of one dimer (bare Ge and bare Ge)", "r²SCAN+rVV10": 0.74, "CCSD(T) on a cluster": 0.91, "HSE06-D3(BJ)": 0.84, "rev-vdW-DF2": 0.79, "RPBE": 0.79, "ωB97M-V": 1.05}, {"member": "(110), at two bonded surface atoms (bare Ge and bare Ge)", "r²SCAN+rVV10": 0.75, "CCSD(T) on a cluster": 0.96, "HSE06-D3(BJ)": 0.87, "rev-vdW-DF2": 0.79, "RPBE": 0.78, "ωB97M-V on a cluster": 1.1}], "agreement": {"margin": 0.03, "all methods but RPBE and CCSD(T) on a cluster and ωB97M-V on a cluster": {"on_each_member's_sign": {"agree": 3, "disagree": 0}, "on_each_pair's_order": {"agree": 2, "disagree": 0, "too_close_to_tell": 1}}, "all methods": {"on_each_member's_sign": {"agree": 3, "disagree": 0}, "on_each_pair's_order": {"agree": 2, "disagree": 0, "too_close_to_tell": 1}}, "HSE06-D3(BJ) against r²SCAN+rVV10": {"on_each_member's_sign": {"agree": 3, "disagree": 0}, "on_each_pair's_order": {"agree": 2, "disagree": 0, "too_close_to_tell": 1}, "mean_difference": 0.09, "mean_absolute_difference_as_percent_of_the_mean_size": 15.9, "mean_absolute_difference_in_changes_between_members_as_percent_of_their_mean_size": 13.0}, "rev-vdW-DF2 against r²SCAN+rVV10": {"on_each_member's_sign": {"agree": 3, "disagree": 0}, "on_each_pair's_order": {"agree": 2, "disagree": 0, "too_close_to_tell": 1}, "mean_difference": 0.0533, "mean_absolute_difference_as_percent_of_the_mean_size": 9.4, "mean_absolute_difference_in_changes_between_members_as_percent_of_their_mean_size": 5.6}, "RPBE against r²SCAN+rVV10": {"on_each_member's_sign": {"agree": 3, "disagree": 0}, "on_each_pair's_order": {"agree": 2, "disagree": 0, "too_close_to_tell": 1}, "mean_difference": 0.0533, "mean_absolute_difference_as_percent_of_the_mean_size": 9.4, "mean_absolute_difference_in_changes_between_members_as_percent_of_their_mean_size": 9.3}, "CCSD(T) on a cluster against r²SCAN+rVV10": {"on_each_member's_sign": {"agree": 2, "disagree": 0}, "on_each_pair's_order": {"agree": 0, "disagree": 0, "too_close_to_tell": 1}, "mean_difference": 0.19, "mean_absolute_difference_as_percent_of_the_mean_size": 25.5, "mean_absolute_difference_in_changes_between_members_as_percent_of_their_mean_size": null}}}, {"quantity": "the largest rise on the whole way from the reactants to the products, any desorption included, in eV", "methods_and_checks": [{"for": ["(001)-2×1 with rebonded SB steps, at two neighbouring rebonded atoms at a step's foot (bare Ge and bare Ge)"], "about": "Plane-wave PAW DFT on slabs in the DFT code, with no zero-point terms. A learned potential proposed the structures, r²SCAN+rVV10 converged them, and any other method is a single point on those. This sort of step missed our check against measurements. Against 3 measured activation energies of hydrides' and HCl's sticking on Si(001) and Ge(001), with zero-point terms added and the lowest of our mechanisms for each, r²SCAN+rVV10 was off by 0.33 eV on average (98% of their mean size), and too low in each. On the same structures the error was 0.26 eV (77%) in HSE06-D3(BJ), 0.21 eV (62%) in rev-vdW-DF2, 0.19 eV (57%) in RPBE. An apparent activation energy of sticking is only a rough measure of the saddle's energy from the gas. RPBE has no dispersion term, so can put a state that dispersion binds, as it does a large adsorbed molecule, far too high. The methods' agreement is therefore also counted without it."}, {"for": ["(001)-2×1, at the two atoms of one dimer (bare Ge and bare Ge)", "(110), at two bonded surface atoms (bare Ge and bare Ge)"], "about": "Plane-wave PAW DFT on slabs in the DFT code, with no zero-point terms. A learned potential proposed the structures, r²SCAN+rVV10 converged them, and any other method is a single point on those. This sort of step missed our check against measurements. Against 3 measured activation energies of hydrides' and HCl's sticking on Si(001) and Ge(001), with zero-point terms added and the lowest of our mechanisms for each, r²SCAN+rVV10 was off by 0.33 eV on average (98% of their mean size), and too low in each. On the same structures the error was 0.26 eV (77%) in HSE06-D3(BJ), 0.21 eV (62%) in rev-vdW-DF2, 0.19 eV (57%) in RPBE. An apparent activation energy of sticking is only a rough measure of the saddle's energy from the gas. RPBE has no dispersion term, so can put a state that dispersion binds, as it does a large adsorbed molecule, far too high. The methods' agreement is therefore also counted without it. A value “on a cluster” is a hybrid's on the slab, corrected to the named method on a cluster that is cut from it, and so isn't independent of that hybrid's."}], "members": [{"member": "(001)-2×1 with rebonded SB steps, at two neighbouring rebonded atoms at a step's foot (bare Ge and bare Ge)", "r²SCAN+rVV10": 0.21, "HSE06-D3(BJ)": 0.26, "rev-vdW-DF2": 0.28, "RPBE": 0.29}, {"member": "(001)-2×1, at the two atoms of one dimer (bare Ge and bare Ge)", "r²SCAN+rVV10": 0.74, "CCSD(T) on a cluster": 0.91, "HSE06-D3(BJ)": 0.84, "rev-vdW-DF2": 0.79, "RPBE": 0.79, "ωB97M-V": 1.05}, {"member": "(110), at two bonded surface atoms (bare Ge and bare Ge)", "r²SCAN+rVV10": 0.75, "CCSD(T) on a cluster": 0.96, "HSE06-D3(BJ)": 0.87, "rev-vdW-DF2": 0.79, "RPBE": 0.78, "ωB97M-V on a cluster": 1.1}], "agreement": {"margin": 0.03, "all methods but RPBE and CCSD(T) on a cluster and ωB97M-V on a cluster": {"on_each_member's_sign": {"agree": 3, "disagree": 0}, "on_each_pair's_order": {"agree": 2, "disagree": 0, "too_close_to_tell": 1}}, "all methods": {"on_each_member's_sign": {"agree": 3, "disagree": 0}, "on_each_pair's_order": {"agree": 2, "disagree": 0, "too_close_to_tell": 1}}, "HSE06-D3(BJ) against r²SCAN+rVV10": {"on_each_member's_sign": {"agree": 3, "disagree": 0}, "on_each_pair's_order": {"agree": 2, "disagree": 0, "too_close_to_tell": 1}, "mean_difference": 0.09, "mean_absolute_difference_as_percent_of_the_mean_size": 15.9, "mean_absolute_difference_in_changes_between_members_as_percent_of_their_mean_size": 13.0}, "rev-vdW-DF2 against r²SCAN+rVV10": {"on_each_member's_sign": {"agree": 3, "disagree": 0}, "on_each_pair's_order": {"agree": 2, "disagree": 0, "too_close_to_tell": 1}, "mean_difference": 0.0533, "mean_absolute_difference_as_percent_of_the_mean_size": 9.4, "mean_absolute_difference_in_changes_between_members_as_percent_of_their_mean_size": 5.6}, "RPBE against r²SCAN+rVV10": {"on_each_member's_sign": {"agree": 3, "disagree": 0}, "on_each_pair's_order": {"agree": 2, "disagree": 0, "too_close_to_tell": 1}, "mean_difference": 0.0533, "mean_absolute_difference_as_percent_of_the_mean_size": 9.4, "mean_absolute_difference_in_changes_between_members_as_percent_of_their_mean_size": 9.3}, "CCSD(T) on a cluster against r²SCAN+rVV10": {"on_each_member's_sign": {"agree": 2, "disagree": 0}, "on_each_pair's_order": {"agree": 0, "disagree": 0, "too_close_to_tell": 1}, "mean_difference": 0.19, "mean_absolute_difference_as_percent_of_the_mean_size": 25.5, "mean_absolute_difference_in_changes_between_members_as_percent_of_their_mean_size": null}}}, {"quantity": "the saddle's energy from the gas, in eV", "methods_and_checks": [{"for": ["(001)-2×1 with rebonded SB steps, at two neighbouring rebonded atoms at a step's foot (bare Ge and bare Ge)"], "about": "Plane-wave PAW DFT on slabs in the DFT code, with no zero-point terms. A learned potential proposed the structures, r²SCAN+rVV10 converged them, and any other method is a single point on those. This sort of step missed our check against measurements. Against 3 measured activation energies of hydrides' and HCl's sticking on Si(001) and Ge(001), with zero-point terms added and the lowest of our mechanisms for each, r²SCAN+rVV10 was off by 0.33 eV on average (98% of their mean size), and too low in each. On the same structures the error was 0.26 eV (77%) in HSE06-D3(BJ), 0.21 eV (62%) in rev-vdW-DF2, 0.19 eV (57%) in RPBE. An apparent activation energy of sticking is only a rough measure of the saddle's energy from the gas. RPBE has no dispersion term, so can put a state that dispersion binds, as it does a large adsorbed molecule, far too high. The methods' agreement is therefore also counted without it."}, {"for": ["(001)-2×1, at the two atoms of one dimer (bare Ge and bare Ge)", "(110), at two bonded surface atoms (bare Ge and bare Ge)"], "about": "Plane-wave PAW DFT on slabs in the DFT code, with no zero-point terms. A learned potential proposed the structures, r²SCAN+rVV10 converged them, and any other method is a single point on those. This sort of step missed our check against measurements. Against 3 measured activation energies of hydrides' and HCl's sticking on Si(001) and Ge(001), with zero-point terms added and the lowest of our mechanisms for each, r²SCAN+rVV10 was off by 0.33 eV on average (98% of their mean size), and too low in each. On the same structures the error was 0.26 eV (77%) in HSE06-D3(BJ), 0.21 eV (62%) in rev-vdW-DF2, 0.19 eV (57%) in RPBE. An apparent activation energy of sticking is only a rough measure of the saddle's energy from the gas. RPBE has no dispersion term, so can put a state that dispersion binds, as it does a large adsorbed molecule, far too high. The methods' agreement is therefore also counted without it. A value “on a cluster” is a hybrid's on the slab, corrected to the named method on a cluster that is cut from it, and so isn't independent of that hybrid's."}], "members": [{"member": "(001)-2×1 with rebonded SB steps, at two neighbouring rebonded atoms at a step's foot (bare Ge and bare Ge)", "r²SCAN+rVV10": -0.73, "HSE06-D3(BJ)": -0.84, "rev-vdW-DF2": -0.72, "RPBE": -0.29}, {"member": "(001)-2×1, at the two atoms of one dimer (bare Ge and bare Ge)", "r²SCAN+rVV10": -0.24, "CCSD(T) on a cluster": -0.04, "HSE06-D3(BJ)": -0.26, "rev-vdW-DF2": -0.07, "RPBE": 0.36, "ωB97M-V": 0.07}, {"member": "(110), at two bonded surface atoms (bare Ge and bare Ge)", "r²SCAN+rVV10": -0.14, "CCSD(T) on a cluster": 0.05, "HSE06-D3(BJ)": -0.15, "rev-vdW-DF2": 0.05, "RPBE": 0.56, "ωB97M-V on a cluster": 0.19}], "agreement": {"margin": 0.03, "all methods but RPBE and CCSD(T) on a cluster and ωB97M-V on a cluster": {"on_each_member's_sign": {"agree": 1, "disagree": 2}, "on_each_pair's_order": {"agree": 3, "disagree": 0}}, "all methods": {"on_each_member's_sign": {"agree": 1, "disagree": 2}, "on_each_pair's_order": {"agree": 3, "disagree": 0}}, "HSE06-D3(BJ) against r²SCAN+rVV10": {"on_each_member's_sign": {"agree": 3, "disagree": 0}, "on_each_pair's_order": {"agree": 3, "disagree": 0}, "mean_difference": -0.0467, "mean_absolute_difference_as_percent_of_the_mean_size": 12.6, "mean_absolute_difference_in_changes_between_members_as_percent_of_their_mean_size": 16.9}, "rev-vdW-DF2 against r²SCAN+rVV10": {"on_each_member's_sign": {"agree": 2, "disagree": 1}, "on_each_pair's_order": {"agree": 3, "disagree": 0}, "mean_difference": 0.123, "mean_absolute_difference_as_percent_of_the_mean_size": 33.3, "mean_absolute_difference_in_changes_between_members_as_percent_of_their_mean_size": 30.5}, "RPBE against r²SCAN+rVV10": {"on_each_member's_sign": {"agree": 1, "disagree": 2}, "on_each_pair's_order": {"agree": 3, "disagree": 0}, "mean_difference": 0.58, "mean_absolute_difference_as_percent_of_the_mean_size": 156.8, "mean_absolute_difference_in_changes_between_members_as_percent_of_their_mean_size": 44.1}, "CCSD(T) on a cluster against r²SCAN+rVV10": {"on_each_member's_sign": {"agree": 1, "disagree": 1}, "on_each_pair's_order": {"agree": 1, "disagree": 0}, "mean_difference": 0.195, "mean_absolute_difference_as_percent_of_the_mean_size": 102.6, "mean_absolute_difference_in_changes_between_members_as_percent_of_their_mean_size": 10.0}}}, {"quantity": "the adsorption energy, in eV", "methods_and_checks": [{"for": ["(001)-2×1 with rebonded SB steps, at two neighbouring rebonded atoms at a step's foot (bare Ge and bare Ge)"], "about": "Plane-wave PAW DFT on slabs in the DFT code, with no zero-point terms. A learned potential proposed the structures, r²SCAN+rVV10 converged them, and any other method is a single point on those. This sort of step missed our check against measurements. Against 3 measured activation energies of hydrides' and HCl's sticking on Si(001) and Ge(001), with zero-point terms added and the lowest of our mechanisms for each, r²SCAN+rVV10 was off by 0.33 eV on average (98% of their mean size), and too low in each. On the same structures the error was 0.26 eV (77%) in HSE06-D3(BJ), 0.21 eV (62%) in rev-vdW-DF2, 0.19 eV (57%) in RPBE. An apparent activation energy of sticking is only a rough measure of the saddle's energy from the gas. RPBE has no dispersion term, so can put a state that dispersion binds, as it does a large adsorbed molecule, far too high. The methods' agreement is therefore also counted without it."}, {"for": ["(001)-2×1, at the two atoms of one dimer (bare Ge and bare Ge)", "(110), at two bonded surface atoms (bare Ge and bare Ge)"], "about": "Plane-wave PAW DFT on slabs in the DFT code, with no zero-point terms. A learned potential proposed the structures, r²SCAN+rVV10 converged them, and any other method is a single point on those. This sort of step missed our check against measurements. Against 3 measured activation energies of hydrides' and HCl's sticking on Si(001) and Ge(001), with zero-point terms added and the lowest of our mechanisms for each, r²SCAN+rVV10 was off by 0.33 eV on average (98% of their mean size), and too low in each. On the same structures the error was 0.26 eV (77%) in HSE06-D3(BJ), 0.21 eV (62%) in rev-vdW-DF2, 0.19 eV (57%) in RPBE. An apparent activation energy of sticking is only a rough measure of the saddle's energy from the gas. RPBE has no dispersion term, so can put a state that dispersion binds, as it does a large adsorbed molecule, far too high. The methods' agreement is therefore also counted without it. A value “on a cluster” is a hybrid's on the slab, corrected to the named method on a cluster that is cut from it, and so isn't independent of that hybrid's."}], "members": [{"member": "(001)-2×1 with rebonded SB steps, at two neighbouring rebonded atoms at a step's foot (bare Ge and bare Ge)", "r²SCAN+rVV10": -0.95, "HSE06-D3(BJ)": -1.1, "rev-vdW-DF2": -1.0, "RPBE": -0.58}, {"member": "(001)-2×1, at the two atoms of one dimer (bare Ge and bare Ge)", "r²SCAN+rVV10": -0.98, "CCSD(T) on a cluster": -0.96, "HSE06-D3(BJ)": -1.1, "rev-vdW-DF2": -0.85, "RPBE": -0.43, "ωB97M-V": -0.98}, {"member": "(110), at two bonded surface atoms (bare Ge and bare Ge)", "r²SCAN+rVV10": -0.9, "CCSD(T) on a cluster": -0.91, "HSE06-D3(BJ)": -1.03, "rev-vdW-DF2": -0.74, "RPBE": -0.22, "ωB97M-V on a cluster": -0.91}], "agreement": {"margin": 0.03, "all methods but RPBE and CCSD(T) on a cluster and ωB97M-V on a cluster": {"on_each_member's_sign": {"agree": 3, "disagree": 0}, "on_each_pair's_order": {"agree": 2, "disagree": 0, "too_close_to_tell": 1}}, "all methods": {"on_each_member's_sign": {"agree": 3, "disagree": 0}, "on_each_pair's_order": {"agree": 2, "disagree": 0, "too_close_to_tell": 1}}, "HSE06-D3(BJ) against r²SCAN+rVV10": {"on_each_member's_sign": {"agree": 3, "disagree": 0}, "on_each_pair's_order": {"agree": 2, "disagree": 0, "too_close_to_tell": 1}, "mean_difference": -0.133, "mean_absolute_difference_as_percent_of_the_mean_size": 14.1, "mean_absolute_difference_in_changes_between_members_as_percent_of_their_mean_size": 37.5}, "rev-vdW-DF2 against r²SCAN+rVV10": {"on_each_member's_sign": {"agree": 3, "disagree": 0}, "on_each_pair's_order": {"agree": 2, "disagree": 0, "too_close_to_tell": 1}, "mean_difference": 0.08, "mean_absolute_difference_as_percent_of_the_mean_size": 12.0, "mean_absolute_difference_in_changes_between_members_as_percent_of_their_mean_size": 262.5}, "RPBE against r²SCAN+rVV10": {"on_each_member's_sign": {"agree": 3, "disagree": 0}, "on_each_pair's_order": {"agree": 2, "disagree": 0, "too_close_to_tell": 1}, "mean_difference": 0.533, "mean_absolute_difference_as_percent_of_the_mean_size": 56.5, "mean_absolute_difference_in_changes_between_members_as_percent_of_their_mean_size": 387.5}, "CCSD(T) on a cluster against r²SCAN+rVV10": {"on_each_member's_sign": {"agree": 2, "disagree": 0}, "on_each_pair's_order": {"agree": 1, "disagree": 0}, "mean_difference": 0.005, "mean_absolute_difference_as_percent_of_the_mean_size": 1.6, "mean_absolute_difference_in_changes_between_members_as_percent_of_their_mean_size": 37.5}}}, {"quantity": "the reaction energy, in eV", "methods_and_checks": [{"for": ["(001)-2×1 with rebonded SB steps, at two neighbouring rebonded atoms at a step's foot (bare Ge and bare Ge)"], "about": "Plane-wave PAW DFT on slabs in the DFT code, with no zero-point terms. A learned potential proposed the structures, r²SCAN+rVV10 converged them, and any other method is a single point on those. This sort of step missed our check against measurements. Against 3 measured activation energies of hydrides' and HCl's sticking on Si(001) and Ge(001), with zero-point terms added and the lowest of our mechanisms for each, r²SCAN+rVV10 was off by 0.33 eV on average (98% of their mean size), and too low in each. On the same structures the error was 0.26 eV (77%) in HSE06-D3(BJ), 0.21 eV (62%) in rev-vdW-DF2, 0.19 eV (57%) in RPBE. An apparent activation energy of sticking is only a rough measure of the saddle's energy from the gas. RPBE has no dispersion term, so can put a state that dispersion binds, as it does a large adsorbed molecule, far too high. The methods' agreement is therefore also counted without it."}, {"for": ["(001)-2×1, at the two atoms of one dimer (bare Ge and bare Ge)", "(110), at two bonded surface atoms (bare Ge and bare Ge)"], "about": "Plane-wave PAW DFT on slabs in the DFT code, with no zero-point terms. A learned potential proposed the structures, r²SCAN+rVV10 converged them, and any other method is a single point on those. This sort of step missed our check against measurements. Against 3 measured activation energies of hydrides' and HCl's sticking on Si(001) and Ge(001), with zero-point terms added and the lowest of our mechanisms for each, r²SCAN+rVV10 was off by 0.33 eV on average (98% of their mean size), and too low in each. On the same structures the error was 0.26 eV (77%) in HSE06-D3(BJ), 0.21 eV (62%) in rev-vdW-DF2, 0.19 eV (57%) in RPBE. An apparent activation energy of sticking is only a rough measure of the saddle's energy from the gas. RPBE has no dispersion term, so can put a state that dispersion binds, as it does a large adsorbed molecule, far too high. The methods' agreement is therefore also counted without it. A value “on a cluster” is a hybrid's on the slab, corrected to the named method on a cluster that is cut from it, and so isn't independent of that hybrid's."}], "members": [{"member": "(001)-2×1 with rebonded SB steps, at two neighbouring rebonded atoms at a step's foot (bare Ge and bare Ge)", "r²SCAN+rVV10": -1.99, "HSE06-D3(BJ)": -2.11, "rev-vdW-DF2": -1.85, "RPBE": -1.48}, {"member": "(001)-2×1, at the two atoms of one dimer (bare Ge and bare Ge)", "r²SCAN+rVV10": -1.84, "CCSD(T) on a cluster": -1.9, "HSE06-D3(BJ)": -1.92, "rev-vdW-DF2": -1.53, "RPBE": -1.15, "ωB97M-V": -1.93}, {"member": "(110), at two bonded surface atoms (bare Ge and bare Ge)", "r²SCAN+rVV10": -1.74, "CCSD(T) on a cluster": -1.82, "HSE06-D3(BJ)": -1.82, "rev-vdW-DF2": -1.41, "RPBE": -0.91, "ωB97M-V on a cluster": -1.8}], "agreement": {"margin": 0.03, "all methods but RPBE and CCSD(T) on a cluster and ωB97M-V on a cluster": {"on_each_member's_sign": {"agree": 3, "disagree": 0}, "on_each_pair's_order": {"agree": 3, "disagree": 0}}, "all methods": {"on_each_member's_sign": {"agree": 3, "disagree": 0}, "on_each_pair's_order": {"agree": 3, "disagree": 0}}, "HSE06-D3(BJ) against r²SCAN+rVV10": {"on_each_member's_sign": {"agree": 3, "disagree": 0}, "on_each_pair's_order": {"agree": 3, "disagree": 0}, "mean_difference": -0.0933, "mean_absolute_difference_as_percent_of_the_mean_size": 5.0, "mean_absolute_difference_in_changes_between_members_as_percent_of_their_mean_size": 16.0}, "rev-vdW-DF2 against r²SCAN+rVV10": {"on_each_member's_sign": {"agree": 3, "disagree": 0}, "on_each_pair's_order": {"agree": 3, "disagree": 0}, "mean_difference": 0.26, "mean_absolute_difference_as_percent_of_the_mean_size": 14.0, "mean_absolute_difference_in_changes_between_members_as_percent_of_their_mean_size": 76.0}, "RPBE against r²SCAN+rVV10": {"on_each_member's_sign": {"agree": 3, "disagree": 0}, "on_each_pair's_order": {"agree": 3, "disagree": 0}, "mean_difference": 0.677, "mean_absolute_difference_as_percent_of_the_mean_size": 36.4, "mean_absolute_difference_in_changes_between_members_as_percent_of_their_mean_size": 128.0}, "CCSD(T) on a cluster against r²SCAN+rVV10": {"on_each_member's_sign": {"agree": 2, "disagree": 0}, "on_each_pair's_order": {"agree": 1, "disagree": 0}, "mean_difference": -0.07, "mean_absolute_difference_as_percent_of_the_mean_size": 3.9, "mean_absolute_difference_in_changes_between_members_as_percent_of_their_mean_size": 20.0}}}]}